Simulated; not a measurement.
{"formula": "Ta2Ru5Rh", "space_group": "Pbam", "property": "Bader charges", "method": {"name": "r²SCAN, with Bader's analysis of the density", "program": "our DFT code", "known_error": "In our tests on over 100 crystals, our DFT code's and VASP's mean charges of an element differed by 0.01 e in the median, and by about 0.3 e at most, in perchlorates, where our DFT code's match a calculation with all the electrons."}, "notes": ["A Bader charge is not an oxidation state: in a salt it's usually smaller, and in an alloy it also counts how the atoms share the space.", "Our own script averages the atoms' charges, and gives any maximum of the density on a bond between two like atoms of a non-metal or metalloid to those atoms.", "Electrons between the atoms, as in an electride, count as an atom's unless the density has a maximum there.", "The values leave out spin–orbit coupling."], "structure": {"cell": {"a": 5.473, "b": 10.948, "c": 3.869}, "sites": [["Ta", "4g", 0.2487, 0.374, 0], ["Ru", "2b", 0, 0, 0.5], ["Ru", "4g", 0.2468, 0.1254, 0], ["Ru", "4h", 0.004, 0.7493, 0.5], ["Rh", "2d", 0, 0.5, 0.5]], "relaxed_in": "r²SCAN", "starting_structure": "a calculated one from the Alexandria database"}, "values": {"mean_charges_e": {"Ta": 1.46, "Ru": -0.45, "Rh": -0.65}, "mean_basin_volumes_Å3": {"Ta": 12.2, "Ru": 15.2, "Rh": 15.4}}, "ground_state": {"method": "r²SCAN", "program": "our DFT code", "energy_above_hull_meV_per_atom": 54, "magnetic_order": "none"}, "run_times": {"this_property": ["Our DFT code, r²SCAN single point with Bader charges (16 atoms, 420 k-points): 34 s on 16 vCPUs (Intel Xeon)."]}}